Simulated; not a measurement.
{"formula": "YCuSb2", "space_group": "P4/nmm", "property": "vacancy", "of": {"defect": "Sb vacancy", "site": ["Sb", "2b", 0.75, 0.25, 0.5], "charge": 0}, "method": {"name": "r²SCAN supercell, relaxed in a fixed cell", "program": "dft", "known_error": "In 25 pure metals the vacancy's energy was 0.3 eV from the measured one on average and up to 1.1 eV off; no alloy or metallic compound was checked, and of magnetic compounds only two oxides, whose O vacancies were 0.3 and 0.9 eV too high."}, "notes": ["It is in a supercell of 48 atoms that repeats every 9.5 Å.", "In the compound the chemical potential of Sb is at most its element's, and wherever it is lower, the vacancy costs less by as much.", "An element's sites are numbered in the order in which the structure lists them.", "The values leave out spin–orbit coupling."], "structure": {"origin_choice": 2, "cell": {"a": 4.256, "c": 10.103}, "sites": [["Y", "2c", 0.25, 0.25, 0.2523], ["Cu", "2a", 0.75, 0.25, 0], ["Sb", "2b", 0.75, 0.25, 0.5], ["Sb", "2c", 0.25, 0.25, 0.8426]], "relaxed_in": "r²SCAN", "starting_structure": "a calculated one from the Materials Project"}, "values": {"formation_energy_with_its_atom_put_in_its_element_eV": 0.62, "the_same_with_no_atom_moved_eV": 0.92, "element_as": "rhombohedral Sb (space group R-3m)", "change_of_net_moment_muB": 0.0}, "ground_state": {"method": "r²SCAN", "program": "dft", "energy_above_hull_meV_per_atom": 0, "magnetic_order": "none"}, "notes_on_the_results": {"notes": ["Of the sites that DFT relaxed, the cheapest is Sb1.", "Relaxing moves the nearest atoms: 4 Sb by 0.15 Å inwards on average; 4 Y by 0.06 Å outwards.", "A learned potential (PET-OMat) gave DFT its first guess, and found no other low minimum by pushing the atoms around this vacancy. A further site was relaxed only with that potential, which puts Sb2 higher, though it can misrank them."]}, "run_times": {"this_property": ["The learned potential PET-OMat, relaxations of a supercell with a vacancy (47 atoms, 2 defect positions): 40 s on 16 vCPUs (AMD EPYC).", "r²SCAN relaxation in a fixed cell, 2 runs (18 k-points, 5 steps): 72 s (47 atoms) and 89 s (48 atoms) on 16 vCPUs (AMD EPYC).", "r²SCAN single point, 4 runs (47 atoms): from 37 s (18 k-points) to 4.8 min (150 k-points) on 16 vCPUs (AMD EPYC), summing to 8.6 min.", "r²SCAN single point, 2 runs (8 atoms): 19 s (108 k-points) and 1.8 min (900 k-points) on 4 vCPUs (AMD EPYC).", "Together these used 3.3 vCPU-hours.", "Its runs, timed or not, include those on the perfect crystal, but not any shared ones behind its element's energy."]}}